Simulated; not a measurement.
{"formula": "Ca2Co2AlC", "space_group": "Immm", "property": "electric field gradients and quadrupole couplings", "method": {"name": "r²SCAN", "program": "dft", "known_error": "In our tests on 74 crystals, none a known magnet or with a U, 83 quadrupole couplings lay typically 10% from the measured ones, but small ones can be far off, and in four salts with nearly degenerate d orbitals Fe's Mössbauer splittings were mostly 1.6 to 3 times too large."}, "notes": ["The gradients are for atoms at rest. Vzz is the tensor's principal value of largest size. A coupling is the size of eQVzz/h, for the isotope's tabulated quadrupole moment Q (Stone, IAEA, INDC(NDS)-0833, 2021).", "The gradients are those of the magnetic state, whose order, uneven filling of the orbitals or slight distortion can give a site a gradient or an asymmetry that the structure's symmetry forbids. Where it makes a site's atoms differ, the largest is given. An NQR line leaves out the hyperfine field of that order, which would split it.", "The remaining notes are on the crystal's structure and ground state.", "r²SCAN puts the magnetic metals Cr, Fe and Co too low in energy beside many of their compounds, so one that has been made can seem unstable, most of all where that element is among its competing phases.", "r²SCAN can give a metal moments that are too large, or that the real one lacks, and can choose the wrong order."], "caution": "Some of these results are doubtful; see the notes after them.", "structure": {"cell": {"a": 4.056, "b": 6.035, "c": 8.842}, "sites": [["Ca", "4i", 0, 0, 0.3127], ["Co", "4g", 0, 0.2068, 0], ["Al", "2b", 0, 0.5, 0.5], ["C", "2d", 0.5, 0, 0.5]], "relaxed_in": "r²SCAN", "starting_structure": "a calculated one, made by putting other elements into a structure from the Materials Project or the Crystallography Open Database and relaxing it with the learned potential PET-OMat"}, "values": {"sites": {"Ca": {"Vzz_1e21_V_per_m2": 2.54, "asymmetry": 0.65, "isotope": "43Ca", "quadrupole_coupling_size_MHz": 2.51, "highest_NQR_line_MHz": 0.513}, "Co": {"Vzz_1e21_V_per_m2": 4.05, "asymmetry": 0.95, "isotope": "59Co", "quadrupole_coupling_size_MHz": 41.1, "highest_NQR_line_MHz": 7.95}, "Al": {"Vzz_1e21_V_per_m2": -5.03, "asymmetry": 0.58, "Vzz_axis": "along a", "isotope": "27Al", "quadrupole_coupling_size_MHz": 17.8, "highest_NQR_line_MHz": 5.05}, "C": {"Vzz_1e21_V_per_m2": -3.79, "asymmetry": 0.02}}}, "ground_state": {"method": "r²SCAN", "program": "dft", "energy_above_hull_meV_per_atom": 97, "magnetic_order": "antiferromagnetic"}, "notes_on_the_results": {"notes": ["By Löwdin's projections, Al's p orbital along the axis of Vzz holds 0.99 electrons, and the two across it 0.81 each on average. These counts move charge from anions to cations, so they compare only between sites with like neighbours, and to about 0.03 electron. In our tests an imbalance of under 0.2 electron followed the gradient poorly.", "At Ca, Co and C, a coarser mesh of k-points may change the gradient by up to a quarter, or by 0.04 × 10²¹ V/m² where it is small.", "Where the asymmetry is near 1, Vzz's sign and axis say little."]}, "run_times": {"this_property": ["r²SCAN single point with electric field gradients, 2 runs (12 atoms, spin-polarised): 90 s (968 k-points) and 90 s (384 k-points) on 16 vCPUs.", "r²SCAN single point (12 atoms, 384 k-points, spin-polarised): 50 s on 16 vCPUs (AMD EPYC).", "Together these used 61 vCPU-minutes."]}}